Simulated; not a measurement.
{"formula": "GeSiS3", "space_group": "P2_1/c", "property": "point defect", "of": {"defect": "As on Ge's site"}, "method": {"name": "r²SCAN+rVV10 supercell at one k-point, searched from several starting structures in PBEsol, corrected for its size, and set against HSE06's band edges", "program": "VASP 6.6.1, with our DFT code for the band edges and the permittivity, and pydefect 0.10.1 for the correction", "known_error": "Twenty donors' levels were 0.15 eV from measured ones on average, but the seven deeper than 0.1 eV were 0.4 off and the worst 1.4; formation energies were 0.5 eV off for Schottky and Frenkel pairs, nearly all in halides, and a like calculation of neutral oxygen vacancies was 0.8 eV off."}, "notes": ["Charges from +1 to −1 were calculated, in a supercell of 60 atoms whose images lie 10.5 Å apart. There, at one mean-value k-point, away from Γ, VASP relaxed twelve defect structures with PBEsol, and then, with r²SCAN+rVV10, the best at each charge that the defect held. A relaxation stops, often at its first step in the second functional, once it is predicted to gain under 4 meV more in the first or 8 meV in the second, and that gain is counted. One that runs out of steps may have up to 50 meV left. The size correction (after Kumagai and Oba) uses a static permittivity of 5.9 to 14.5 by axis.", "The remaining notes are on the crystal's structure and ground state.", "The gap in r²SCAN+rVV10 is typically 20 to 30% too narrow, by our tests."], "caution": "Some of these results are doubtful; see the notes after them.", "values": {"host_band_gap_eV": 2.9, "stable_charges": [1, 0, -1], "transition_levels": [{"charges": "+1/0", "above_valence_band_eV": 1.57, "below_conduction_band_eV": 1.33}, {"charges": "0/-1", "above_valence_band_eV": 1.64, "below_conduction_band_eV": 1.26}], "formation_energy_with_fermi_level_at_valence_band_top_eV": {"+1": -0.2, "0": 1.37, "-1": 3.0}, "formation_energy_with_fermi_level_in_mid_gap_eV": 1.25, "growth_for_these_energies": {"favours_the_defect": "most", "chemical_potentials_from_elements_at_0_K_eV": {"As": -0.16, "Ge": 0.0}, "in_equilibrium_with": ["the phases into which the crystal would decompose, in its place", "elemental Ge", "solid SiS₂ from the Materials Project", "solid GeSiS₄ from Alexandria", "solid GeAsS (structure by analogy)"]}, "unpaired_electrons": {"+1": 0, "0": 1, "-1": 0}, "capture_of_a_carrier": {"charge_before": 0, "captures": "hole", "zero_phonon_line_eV": 1.57, "relaxation_energy_eV": 1.33, "mean_phonon_energy_meV": 17, "huang_rhys_factor": 79.4, "classical_barrier_to_nonradiative_capture_eV": 0.01, "emission_peak_if_radiative_eV": null, "emission_width_at_300_K_eV": null}}, "structure": {"cell": {"a": 7.05, "b": 10.491, "c": 6.562, "beta": 107.14}, "sites": [["Ge", "4e", 0.1244, 0.0429, 0.2774], ["Si", "4e", 0.3083, 0.7245, 0.4861], ["S", "4e", 0.0492, 0.664, 0.9], ["S", "4e", 0.2169, 0.5296, 0.4398], ["S", "4e", 0.5084, 0.7355, 0.8039]], "relaxed_in": "r²SCAN+rVV10", "starting_structure": "a calculated one from the Alexandria database"}, "ground_state": {"method": "r²SCAN+rVV10", "program": "our DFT code", "energy_above_hull_meV_per_atom": 26, "magnetic_order": "none"}, "notes_on_the_results": {"notes": ["Aligned by the mean electrostatic potential, HSE06's valence-band top lies 0.27 eV below r²SCAN+rVV10's, and its conduction-band bottom 0.30 eV above r²SCAN+rVV10's, whose gap is 2.33 eV with the supercell's settings. Unless it is said below, a deep level stays put while those edges move, so its depth changes by that edge's shift.", "At a charge of +1, it has 3 S at 2.27 to 2.47 Å, where Ge had 3 S at 2.41 to 2.60 Å, and lies 0.3 Å off the site. At a charge of 0, with one unpaired electron and 65% of the atoms' spin on one As, it has 2 S at 2.28 to 2.32 Å, where Ge had 3 S at 2.41 to 2.60 Å (of which 1 S is now 2.98 Å away), and lies 0.6 Å off the site. At a charge of −1, it has 2 S at 2.29 to 2.34 Å and 1 Ge at 2.53 Å, where Ge had 3 S at 2.41 to 2.60 Å (of which 1 S is now 3.40 Å away), and lies 0.9 Å off the site.", "These energies put the crystal 26 meV per atom above its competing phases of other formulas, which is within the functional's error, so it is taken as level with them, which narrows the chemical potentials' range or fixes them.", "At a charge of 0 the defect can capture a hole from the valence-band top, which frees 1.57 eV. The atoms then move, by 7.5 amu^½ Å in mass-weighted distance, and give 1.33 eV to phonons, so the emission peaks at 0.24 eV. Of that relaxation, 0.14 eV is the correction for the cell's size, mostly for the ions' polarisation beyond it. The motion and its forces are only those within the cell. By the forces that set off that motion, the phonons' mean energy is 17 meV, and so the Huang–Rhys factor is 79. That makes the band 0.35 eV wide at half its height in the cold, and 0.63 eV at 300 K. The two states' parabolas cross 0.01 eV up, which is the classical barrier to capture without light. Any error in HSE06's gap passes into these energies. Stiff modes rule the phonons' mean energy, so the Huang–Rhys factor is a lower bound. By these energies so much of what the capture frees goes to phonons that it would hardly give light, so its peak and width are only for information. The hole is taken from its band's edge, though by this method it first traps itself in this crystal, by perhaps 0.18 eV, which would lower the zero-phonon line by as much. In our tests in GaN, this method's emission peaks were 0.15 to 0.9 eV too low.", "With the Fermi level less than 0.20 eV above the valence-band top its energy is below zero, so it would form until it had pushed the Fermi level back.", "The charge 0 is stable by only 0.03 eV, which is within this method's error, so it may not be stable at all. Only the nearest neighbours are listed, so longer bonds may be left out. HSE06 often makes so wide a gap too narrow, by a few tenths of an eV or, in the widest, by over 2 eV, so levels may lie further from one edge or both than is given, and one just inside the true gap may be missed. The edges' error also passes into the formation energies of charged states, and of those with a shallow or localised carrier."]}, "run_times": {"this_property": ["Our DFT code, r²SCAN single point, 2 runs (20 atoms): 10 s (24 k-points) and 17 s (90 k-points) on 4 vCPUs (Intel Xeon 6975P-C).", "Our DFT code, r²SCAN single point with band energies, 3 runs (20 atoms, 24 k-points): from 11 s (bands at 17 k-points) to 36 s (bands at 78 k-points) on 4 vCPUs, summing to 65 s.", "Our DFT code, r²SCAN single point with band energies (20 atoms, 48 k-points, bands at 4 k-points): 3 s on one H100 GPU.", "Our DFT code, HSE06 single point with band energies (20 atoms, 24 k-points, bands at 2 k-points): 3.9 min on 16 vCPUs (AMD EPYC).", "Our DFT code, r²SCAN DFPT Γ-point phonons, permittivity and Born charges with their ground state (20 atoms, 32 k-points, further k-points of its own for the field's response): 2.5 min on 4 vCPUs (AMD EPYC 9R45).", "pydefect, finite-size charge corrections, 13 runs: 2 to 3 s each on 4 vCPUs (AMD EPYC), summing to 30 s.", "Its runs, timed or not, include those on the perfect crystal, and any on an element, but not those behind its hull of competing phases."]}}